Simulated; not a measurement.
{"step": "CH3CO* + O* → CH2CO* + OH*", "face": "Ir(211)", "about": "Part of a network of reactions for the thermal atomic layer deposition of Ir on itself. The slab was cut from the crystal at rev-vdW-DF2's lattice (a = 3.859 Å), and is 8.5 Å thick, with its lowest 50% of atoms held. It has (111) terraces three atoms wide, between (100) steps. In rev-vdW-DF2's tests of this slab with Cl, CO and an adatom, a finer k-mesh than the energies' moved an energy of adsorption by up to 0.008 eV (0.4%), a wider cell (where the site was the same) by 0.009 eV (0.5%), and more held layers by 0.02 eV (1.2%), where the percentages are of those energies' mean size.", "method": "Plane-wave PAW DFT in our DFT code. rev-vdW-DF2 made the structures and vibrations, from starts that learned potentials proposed, and r²SCAN+rVV10, optB88-vdW and RPBE are single points on those structures. optB88-vdW is close kin to rev-vdW-DF2, so their agreement shows little, and RPBE has no dispersion, so it binds large fragments too weakly. A star marks what is adsorbed. Each fragment is alone in its cell on a clean face, where a film that grows is crowded and rough. Energies are electronic, with no zero-point energy unless they say so. The slab is Ir72, with its lowest 36 atoms held, in a cell of 1.09 nm² by 25 Å, with a dipole correction. Its k-mesh is 2×2 shifted for structures and 3×3 shifted for energies, which are extrapolated from a Gaussian smearing of 0.2 eV. Each energy had a search for lower electronic states. rev-vdW-DF2's also tested for a magnet, and the other methods have spin only where it found one. Wavenumbers are with the slab held still, so by the reduced mass the stretch of a bond to one of its atoms is too low, by up to about half where that atom is much the lighter. Reactants and products are each at their lowest found, and apart, from runs that aren't among those timed here. Atoms count as bonded within 1.22 times the sum of their covalent radii plus 0.1 Å, and hollows of different stacking aren't told apart.", "search": "The learned potential PET-MAD began 18 scans and 40 guesses with the bonds half made, and refined the lowest, which it also tried at 24 other places. Another learned potential climbed from 32 copies of the lowest tops. DFT tried 4 of the lowest paths, and a lower one may exist. Moves between sites and conformers are taken to be faster than the step. One calculator jumped between all these structures, which is the likely cause of any warning on its trajectory's energy.", "known_errors": ["Against 15 barriers of small molecules on Ru, Rh, Ir and NiAl, derived from measurements (three are those of functionals that match molecular beams, one of them RPBE), the mean absolute error was 0.41 eV (46% of the mean size) in rev-vdW-DF2, 0.50 (55%) in r²SCAN+rVV10, 0.35 (39%) in optB88-vdW and 0.16 (18%) in RPBE. On average rev-vdW-DF2 put the 7 from the gas 0.56 eV (77%) too low, the 5 splittings on the surface 0.29 eV (31%) too low and the 3 recombinations 0.28 eV (22%) too high. In rev-vdW-DF2, 29 differences between them of over 0.2 eV (0.87 on average) were 58% off, and 86% had the right sign. So rev-vdW-DF2 missed our pass mark (0.2 eV and 25%, with differences under 50% off and 85% right in sign). RPBE met it. Trends between faces are barely tested. No measured case had a halogen, a precursor or a large ligand, or was on Mo or a silicide.", "A random 162 steps were searched again on PET-MAD alone, about three times as hard and from another seed. In rev-vdW-DF2 its top was over 0.1 eV lower (about 14% of a typical barrier) in 24, and that much higher in 11. Only 10 of the lower ones were converged saddles that lead to the products, and those were at most 0.5 eV lower.", "As a test of the program alone, VASP made r²SCAN+rVV10 single points on the same structures for 1099 steps of smaller fragments without spin. Its barriers differed from our DFT code's by a mean 0.004 eV (0.6% of their mean size), and by at most 0.03."], "outcome": "The top is a saddle that was converged on DFT's forces, with a negative curvature along its mode. DFT relaxations from its two sides gave the structures before and after it. Those could stop at 0.05 eV/Å, so either may be a shelf and no true minimum.", "top_above_the_reactants_eV": {"rev-vdW-DF2": 1.58, "r²SCAN+rVV10": 1.65, "optB88-vdW": 1.59, "RPBE": 1.96, "range": "0.38 eV, 22% of their mean size (0.07 eV without RPBE)"}, "reaction_energy_eV": {"rev-vdW-DF2": 0.32, "r²SCAN+rVV10": 0.32, "optB88-vdW": 0.37, "RPBE": 0.4, "range": "0.08 eV, 23% of their mean size (0.05 eV without RPBE)", "signs": "agree"}, "rates": {"about": "By transition-state theory, at kT/h over the highest in free energy of the top and the two sides, with no tunnelling, diffusion or count of equivalent paths. Where two fragments meet, a constant is per site, and is to be multiplied by both coverages. The adsorbate's atoms vibrate harmonically on a rigid slab, with imaginary modes and those under 50 cm⁻¹ raised to that, which understates the entropy of what is loosely bound.", "°C": [200, 300, 400], "forward": {"rev-vdW-DF2_zero_point_change_to_the_top_eV": -0.09, "rev-vdW-DF2_prefactor_over_the_top_at_300_°C_per_s": "3.3e+11", "log10_rate_constant_per_s": {"rev-vdW-DF2": [-4.4, -1.7, 0.3], "r²SCAN+rVV10": [-5.1, -2.2, -0.2], "optB88-vdW": [-4.5, -1.7, 0.2], "RPBE": [-8.4, -4.9, -2.5], "range": [4.0, 3.2, 2.8], "range_without_RPBE": [0.7, 0.5, 0.5]}}, "backward": {"rev-vdW-DF2_zero_point_change_to_the_top_eV": -0.05, "rev-vdW-DF2_prefactor_over_the_top_at_300_°C_per_s": "2.3e+11", "log10_rate_constant_per_s": {"rev-vdW-DF2": [-1.5, 0.7, 2.3], "r²SCAN+rVV10": [-2.2, 0.1, 1.8], "optB88-vdW": [-1.1, 1.1, 2.6], "RPBE": [-4.6, -1.9, 0.1], "range": [3.5, 3.0, 2.5], "range_without_RPBE": [1.1, 1.0, 0.8]}}}, "in_rev-vdW-DF2": {"apart": {"CH3CO*": "C to 1 Ir; O to 1 Ir", "O*": "O to 2 Ir", "CH2CO*": "C to 1 Ir (×2)", "OH*": "O to 2 Ir"}, "along_the_path": {"before": {"eV_against_the_top_on_the_structures_mesh": -0.91, "parting_C1–H2_Å": 1.1, "forming_H2–O7_Å": 2.29, "bonded": "C to 1 Ir; O to 1 Ir; O to 2 Ir"}, "top": {"eV_against_the_top_on_the_structures_mesh": 0.0, "parting_C1–H2_Å": 1.67, "forming_H2–O7_Å": 1.07, "bonded": "C to 1 Ir; O to 1 Ir; O to 2 Ir"}, "after": {"eV_against_the_top_on_the_structures_mesh": 0.0, "parting_C1–H2_Å": 1.73, "forming_H2–O7_Å": 1.05, "bonded": "C to 1 Ir; O to 1 Ir; O to 2 Ir"}}, "at_the_top": {"bonds_to_the_slab_Å": {"C5–Ir(s)": [2.05], "O6–Ir(s)": [2.09], "O7–Ir(s)": [2.04, 2.05]}, "own_bonds_Å": {"C1–H3": 1.09, "C1–H4": 1.09, "C1–C5": 1.39, "C5–O6": 1.31, "H2–O7": 1.07}, "bader_charge_e": -0.95, "bader_charges_e": {"C1": -0.13, "H2": 0.52, "H3": 0.05, "H4": 0.05, "C5": 0.51, "O6": -1.0, "O7": -0.94}, "work_function_eV": {"clean": 5.53, "with_it": 5.48}, "d_band_centre_of_the_bonded_atoms_when_clean_eV": -2.09, "largest_move_of_a_slab_atom_Å": 0.13, "wavenumbers_cm-1": "68i 143 172 178 286 327 379 473 504 605 637 662 969 1013 1109 1127 1292 1415 1883 3019 3131", "structure_Å": "C1 0.00 0.00 2.18; H2 -1.01 -1.23 1.67; H3 0.90 -0.61 2.16; H4 -0.49 0.17 3.14; C5 -0.21 0.93 1.17; O6 -1.15 1.84 1.24; O7 -1.65 -2.05 1.43; Ir(s) 0.83 1.00 -0.60; Ir(s) -1.25 2.71 -0.65; Ir(s) -3.09 -1.60 0.06; Ir(s) -0.91 -3.37 0.06"}}, "run_times": ["a search for a fragment's poses with the learned potential PET-MAD (78 atoms): 402 s on 16 vCPUs (AMD EPYC).", "a search for a step's saddles with the learned potential PET-MAD (79 atoms): 665 s on 16 vCPUs (AMD EPYC).", "rev-vdW-DF2 search for a saddle and its ends in our DFT code, with the learned potential PET-MAD choosing the steps, 2 runs (79 atoms): 633 to 695 s each on 16 vCPUs (AMD EPYC).", "rev-vdW-DF2 relaxation of a slab in our DFT code (72 atoms): 37 s on 16 vCPUs (AMD EPYC).", "rev-vdW-DF2 single point on a slab in our DFT code, with a search for lower electronic states, 3 runs (72 to 79 atoms): 23 to 1,183 s each on 16 vCPUs (AMD EPYC, Intel Xeon).", "r²SCAN+rVV10 single point on a slab in our DFT code, with a search for lower electronic states, 2 runs (72 to 79 atoms): 120 to 199 s each on 16 vCPUs (AMD EPYC).", "optB88-vdW single point on a slab in our DFT code, with a search for lower electronic states, 2 runs (72 to 79 atoms): 48 to 222 s each on 16 vCPUs (AMD EPYC, Intel Xeon).", "RPBE single point on a slab in our DFT code, with a search for lower electronic states, 2 runs (72 to 79 atoms): 37 to 61 s each on 16 vCPUs (AMD EPYC).", "searches for saddles and their ends with a learned potential, and not DFT (79 atoms): 8 s on one shared H100.", "rev-vdW-DF2 force constants of an adsorbate by finite differences in our DFT code, 2 runs (79 atoms): 492 to 610 s each on 16 vCPUs (AMD EPYC, Intel Xeon)."]}